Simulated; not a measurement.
{"formula": "CaMgBi", "space_group": "I4/mmm", "property": "band gap", "method": {"name": "HSE06, without phonons or spin–orbit coupling, but for the values that name the coupling", "program": "dft", "known_error": "In our tests HSE06 closed several narrow gaps, of up to 0.3 eV, and an optical one of 0.75 eV. A zero can also be false where the real crystal has a lower symmetry."}, "values": {"band_gap_eV": 0.0, "band_gap_with_spin_orbit_eV": 0.0}, "structure": {"cell": {"a": 4.522, "c": 16.34}, "sites": [["Ca", "4e", 0, 0, 0.1662], ["Mg", "4c", 0, 0.5, 0], ["Bi", "4e", 0, 0, 0.3662]], "relaxed_in": "r²SCAN+rVV10", "starting_structure": "a calculated one from the Alexandria database"}, "ground_state": {"method": "r²SCAN+rVV10", "program": "dft", "energy_above_hull_meV_per_atom": 22, "band_gap_eV": 0.0, "band_gap_with_spin_orbit_eV": 0.0, "magnetic_order": "none"}, "notes_on_the_results": {"notes": ["The valence and conduction bands overlap, by at least 0.64 eV.", "When HSE06 is made self-consistent with spin–orbit coupling, any gap is still under 0.05 eV."]}, "run_times": {"this_property": ["HSE06 single point with band energies (6 atoms, 147 k-points, bands at 4 k-points): 16 s on 16 vCPUs (AMD EPYC).", "HSE06+SOC single point with band energies (6 atoms, 147 k-points, bands at 3 k-points): 99 s on 16 vCPUs (AMD EPYC).", "Together these used 31 vCPU-minutes."]}}